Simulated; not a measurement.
{"reaction": "AsMe2(NEt2) → AsMe2 + NEt2", "what": "Loss of NEt2 from (diethylamino)dimethylarsine as a radical, in the gas", "ligands": {"Me": "methyl", "NEt2": "diethylamido"}, "about": "Each species is calculated as one uncharged molecule in vacuum, in its lowest form found, whatever its form in a real solid, liquid or vapour. Molecules are chosen to fill series, and some have never been made.", "series": ["Loss of NEt2 from MMe2(NEt2) as a radical, in the gas", "Loss of X from AsMe2X as a radical, in the gas", "Loss of NEt2 from As(NEt2)Z2 as a radical, in the gas"], "method": {"program": "The DFT code, in Gaussian basis sets, with all electrons and scalar relativity (X2C).", "structures": "Shapes, conformers and spins were searched with the learned potential OrbMol-v2. The lowest few of each spin were then relaxed in PBE0-D3(BJ), which also gave the harmonic vibrations. That used x2c-TZVPPall on C and H, and the energies' basis on other atoms.", "energies": "Single points on those structures, each with a search for lower electronic states, in x2c-TZVPPall (quadruple zeta from K on) with added diffuse functions, and with no counterpoise correction. Open shells are unrestricted, and so is a singlet where that lowers it. Each species has the spin that is lowest in ωB97M-V, which is the main method. ωB97M(2) is a double hybrid.", "CCSD(T)": "On restricted Hartree–Fock orbitals, in x2c-TZVPPall, plus MP2's change on going to x2c-QZVPPall with added diffuse functions. Hf to Hg instead have cc-pwCVTZ-PP and cc-pwCVQZ-PP, with core potentials. The valence is correlated, with any shells just under it, and the rest is frozen. It isn't extrapolated to a complete basis.", "thermal_terms": "An ideal gas at 1 bar, of rigid rotors with PBE0-D3(BJ)'s unscaled harmonic vibrations. The entropy of modes under about 100 cm⁻¹ is damped by Grimme's formula. Only one conformer counts, so entropies and free energies of floppy molecules are rough. All the methods share these terms, and the spin–orbit shift.", "charges_and_bond_orders": "Intrinsic charges and spin populations come from the DFT code's own form of intrinsic atomic orbitals, and bond orders are Wiberg–Mayer indices in similar orbitals.", "spin_orbit_coupling": "Only degenerate radicals' first-order lowering is counted, from their PBE0 orbitals, or for a free atom from the DFT code's built-in PBE atom."}, "check_against_measurements": "This reaction counts as unchecked, as the check had too few cases like it. On 36 measured main-group bond enthalpies (nearly all to H, halogens or alkyls, and none of them to Ga or In), ωB97M-V is off by a mean of 10 kJ/mol (3.1%), and passes the marks that were set beforehand.", "check_of_the_search": "Of 139 random reactions that were searched again, with 2.5 times the effort and other random starts, 0 of 263 species and 2 of 32 saddles came out over 4 kJ/mol lower. The largest fall in a barrier was 41 kJ/mol (13%). The reaction enthalpies moved by a mean of 0.1 kJ/mol (0.04%). That leaves out 1 whose repeat hadn't ended.", "products_less_reactants": {"enthalpy_at_298_K_kJ_per_mol": {"ωB97M-V": 230.1, "PBE0-D3(BJ)": 220.7, "r²SCAN-D4": 205.4, "ωB97M(2)": 242.9, "CCSD(T)": 238.3}, "agreement": "The 5 values agree on its sign. They span 38 kJ/mol, or 16% of ωB97M-V's.", "its_parts_kJ_per_mol": {"ωB97M-V electronic energy": 243.7, "spin–orbit shift": 0.0, "PBE0-D3(BJ) zero-point energy": -16.3, "heating to 298 K": 2.6}, "PBE0-D3(BJ)_entropy_at_298_K_J_per_mol_K": 192, "ωB97M-V_Gibbs_energy_at_1_bar_kJ_per_mol": {"298 K": 173, "500 K": 133, "700 K": 95}, "D3(BJ)_dispersion's_part_of_PBE0's_value_kJ_per_mol": 21.9}, "the_broken_bond_in_PBE0-D3(BJ)": {"ligand": "NEt2", "distances_Å": {"As–N": 1.855}, "bond_order": 0.9, "relaxed_force_constant_N_per_m": 277, "ligand's_intrinsic_charge_e": -0.29, "ligand's_Bader_charge_e": -0.49, "electronic_energy_to_part_the_unrelaxed_fragments_kJ_per_mol": 252, "their_relaxation_afterwards_kJ_per_mol": {"the rest": -1, "the ligand": -17}}, "ceilings_on_the_rate": {"method": "A rough ceiling, as no path was searched: the equilibrium constant, times the rate at which the two products would rejoin if every collision of hard spheres 5 Å across did so, and at most kT/h. A barrier to rejoining, a change of spin or the need to line up makes the real rate lower, perhaps by powers of ten. It's the forward rate alone, in the high-pressure limit, so a small molecule at a reactor's pressure can be far slower, and a surface far faster. The rates aren't checked against measurements, and an error of 10 kJ/mol changes one 8-fold at 300 °C. The methods share their entropies, whose error can be tenfold too, and isn't in the spread.", "200 °C": {"log10_of_the_rate_per_s": {"ωB97M-V": -5.5, "PBE0-D3(BJ)": -4.5, "r²SCAN-D4": -2.8, "ωB97M(2)": -7.0, "CCSD(T)": -6.4}, "spread_across_methods_in_powers_of_ten": 4.1, "in_ωB97M-V": {"set_by": "the products' parting", "ΔH_kJ_per_mol": 229, "log10_of_the_prefactor_of_exp(−ΔH/RT)_per_s": 19.7}}, "300 °C": {"log10_of_the_rate_per_s": {"ωB97M-V": -1.1, "PBE0-D3(BJ)": -0.3, "r²SCAN-D4": 1.1, "ωB97M(2)": -2.3, "CCSD(T)": -1.9}, "spread_across_methods_in_powers_of_ten": 3.4, "in_ωB97M-V": {"set_by": "the products' parting", "ΔH_kJ_per_mol": 228, "log10_of_the_prefactor_of_exp(−ΔH/RT)_per_s": 19.6}}, "400 °C": {"log10_of_the_rate_per_s": {"ωB97M-V": 1.9, "PBE0-D3(BJ)": 2.7, "r²SCAN-D4": 3.9, "ωB97M(2)": 0.9, "CCSD(T)": 1.3}, "spread_across_methods_in_powers_of_ten": 2.9, "in_ωB97M-V": {"set_by": "the products' parting", "ΔH_kJ_per_mol": 227, "log10_of_the_prefactor_of_exp(−ΔH/RT)_per_s": 19.5}}}, "species": [{"species": "AsMe2(NEt2)", "name": "(diethylamino)dimethylarsine", "formula": "C6H16AsN", "spin": "singlet", "starts_relaxed": {"by the learned potential": 32, "by DFT, until clearly higher": 3}, "in_PBE0-D3(BJ)": {"bonds_to_the_centre": [{"ligand": "Me", "count": 1, "distances_Å": {"As–C": 1.957}, "bond_order": 0.96, "relaxed_force_constant_N_per_m": 246, "ligand's_intrinsic_charge_e": -0.19}, {"ligand": "Me", "count": 1, "distances_Å": {"As–C": 1.97}, "bond_order": 0.94, "relaxed_force_constant_N_per_m": 232, "ligand's_intrinsic_charge_e": -0.2}, {"ligand": "NEt2", "count": 1, "distances_Å": {"As–N": 1.855}, "bond_order": 0.9, "relaxed_force_constant_N_per_m": 277, "ligand's_intrinsic_charge_e": -0.29}], "angles_degrees": {"C–As–C": [96], "C–As–N": [99, 103]}, "centre's_charge_e": {"intrinsic": 0.68, "Bader": 1.11}, "dipole_moment_D": 0.97, "highest_filled_level_eV": -6.05, "orbital_gap_eV": 5.85, "zero_point_energy_kJ_per_mol": 559.4, "entropy_at_298_K_J_per_mol_K": 453, "strongest_harmonic_infrared_bands_[cm⁻¹,km/mol]": [[1234, 68], [1401, 53], [2966, 50], [3048, 54], [3121, 97]], "atoms_Å": "As 0.000 0.000 0.000; C 1.949 0.181 -0.036; H 2.221 1.124 0.435; H 2.349 0.150 -1.050; H 2.378 -0.641 0.538; C -0.083 -1.589 -1.161; H 0.314 -2.437 -0.600; H -1.120 -1.799 -1.421; H 0.502 -1.460 -2.071; C -2.905 1.164 -1.575; C -1.753 1.934 -0.943; N -0.426 1.383 -1.159; C 0.009 1.314 -2.539; C 0.085 2.675 -3.209; H -2.952 0.143 -1.188; H -2.810 1.108 -2.661; H -3.857 1.651 -1.353; H -1.768 2.968 -1.303; H -1.909 1.991 0.137; H -0.626 0.650 -3.146; H 1.006 0.869 -2.552; H 0.527 2.578 -4.203; H -0.901 3.126 -3.334; H 0.700 3.358 -2.621"}}, {"species": "AsMe2", "name": "dimethylarsenic", "formula": "C2H6As", "spin": "doublet", "⟨S²⟩_in_ωB97M-V": 0.753, "starts_relaxed": {"by the learned potential": 16, "by DFT, until clearly higher": 1}, "in_PBE0-D3(BJ)": {"bonds_to_the_centre": [{"ligand": "Me", "count": 2, "distances_Å": {"As–C": 1.963}, "bond_order": 1.01, "relaxed_force_constant_N_per_m": 243, "ligand's_intrinsic_charge_e": -0.17}], "angles_degrees": {"C–As–C": [96]}, "centre's_charge_e": {"intrinsic": 0.34, "Bader": 0.58}, "centre's_intrinsic_spin_population": 0.99, "dipole_moment_D": 1.13, "highest_filled_level_eV": -5.79, "orbital_gap_eV": 3.56, "zero_point_energy_kJ_per_mol": 190.6, "entropy_at_298_K_J_per_mol_K": 309, "strongest_harmonic_infrared_bands_[cm⁻¹,km/mol]": [[589, 31], [912, 22], [1459, 19], [3046, 22], [3156, 14]], "atoms_Å": "As 0.000 0.000 0.000; C 1.621 -0.310 -1.063; H 2.457 0.257 -0.650; H 1.878 -1.371 -1.050; H 1.450 0.003 -2.092; C 0.733 -0.680 1.690; H -0.020 -0.608 2.472; H 1.035 -1.723 1.577; H 1.607 -0.094 1.979"}}, {"species": "NEt2", "name": "diethylaminyl radical", "formula": "C4H10N", "smiles": "CC[N]CC", "spin": "doublet", "⟨S²⟩_in_ωB97M-V": 0.754}], "run_times": ["search over shapes, conformers and spins, with the learned potential OrbMol-v2, 3 runs (9 to 24 atoms): 18 to 255 s each on 4 vCPUs (AMD EPYC, Intel Xeon).", "PBE0-D3(BJ) relaxations and vibrations, in the DFT code (24 atoms): 225 s on 8 vCPUs (AMD EPYC).", "single points in four functionals, with PBE0's charges and bond orders, in the DFT code (24 atoms): 188 s on 8 vCPUs (AMD EPYC).", "PBE0-D3(BJ) relaxations and vibrations, in the DFT code, 2 runs (9 to 15 atoms): 40 to 48 s each on 4 vCPUs (AMD EPYC).", "single points in four functionals, with PBE0's charges and bond orders, in the DFT code, 2 runs (9 to 15 atoms): 40 to 64 s each on 4 vCPUs (AMD EPYC).", "CCSD(T) in a triple-zeta basis, and MP2 in a quadruple-zeta one, in the DFT code (24 atoms): 600 s on 32 vCPUs (AMD EPYC).", "CCSD(T) in a triple-zeta basis, and MP2 in a quadruple-zeta one, in the DFT code (9 atoms): 69 s on 8 vCPUs (AMD EPYC).", "CCSD(T) in a triple-zeta basis, and MP2 in a quadruple-zeta one, in the DFT code (15 atoms): 129 s on 16 vCPUs (AMD EPYC).", "PBE0-D3(BJ) single points of the two unrelaxed fragments, in the DFT code (9 atoms): 7 s on 8 vCPUs (AMD EPYC)."]}